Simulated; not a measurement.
{"formula": "NaAuS", "space_group": "Ccce", "property": "refractive index and optical absorption", "method": {"name": "r²SCAN by independent particles, moved to HSE06's gap, without excitons, local fields, phonons or spin–orbit coupling", "program": "dft", "known_error": "In our tests on 54 crystals with direct gaps over 1.2 eV, it missed the refractive index measured below the gap by 3% on average, while Abbe numbers were about a quarter too high, and absorption near the edge was often only half the measured."}, "notes": ["If p, d or f levels of Au form a band edge, spin–orbit coupling mixes them, which can brighten a weak or forbidden transition, though not one that parity forbids, and can shrink the spread between polarisations.", "The onsets share the error of HSE06's gap. In our tests on 150 semiconductors to which it gave 1 to 4 eV, HSE06 missed the measured gap by 0.3 eV on average, and was up to about 1 eV too narrow in ionic ones.", "The remaining notes are on the crystal's structure and ground state.", "The gap in r²SCAN is typically 20 to 30% too narrow, by our tests."], "caution": "Some of these results are doubtful; see the notes after them.", "values": {"refractive_index_at_long_wavelengths": 2.28, "electronic_permittivity": 5.21, "refractive_index_at_589_nm": 2.41, "refractive_index_at_589_nm_by_polarisation": {"along a": 2.36, "along b": 2.46, "along c": 2.41}, "birefringence_at_long_wavelengths": 0.069, "birefringence_at_589_nm": 0.097, "abbe_number": 13, "onset_of_direct_absorption_at_1_per_μm_eV": 3.57, "onset_above_band_gap_eV": 0.42, "onset_of_direct_absorption_at_10_per_μm_eV": 3.8, "direct_absorption_at_589_nm_per_μm": 0, "efficiency_of_an_ideal_solar_cell_0.5_μm_thick_by_direct_absorption_percent": 1.1}, "structure": {"origin_choice": 2, "cell": {"a": 14.696, "b": 21.18, "c": 7.095}, "sites": [["Na", "8e", 0.247, 0.25, 0.25], ["Na", "8f", 0, 0.1369, 0.25], ["Na", "16i", 0.188, 0.065, 0.0859], ["Au", "8d", 0, 0, 0], ["Au", "8g", 0, 0.25, 0.5291], ["Au", "16i", 0.1223, 0.1268, 0.7199], ["S", "16i", 0.1293, 0.0607, 0.4609], ["S", "16i", 0.1295, 0.1878, 0.9912]], "relaxed_in": "r²SCAN", "starting_structure": "a calculated one from the Materials Project"}, "ground_state": {"method": "r²SCAN", "program": "dft", "energy_above_hull_meV_per_atom": 0, "magnetic_order": "none"}, "notes_on_the_results": {"notes": ["Every transition is moved up by 0.60 eV, which makes the least direct gap 3.30 eV, as in HSE06. The band gap in HSE06 is 3.16 eV, and without phonons nothing is absorbed between the two.", "The transition across r²SCAN's least direct gap, at Γ, is forbidden or nearly so: its Kane energy 2|p|²/m is under 0.01 eV. The first transition at that point whose mean Kane energy is 1 eV or more lies 0.44 eV higher.", "Some polarisation reaches 1 per μm at 3.45 eV, and at 3.66 eV all of them do, a spread of 0.21 eV. By axis, it is first reached at 3.66 eV along a, 3.58 eV along b and 3.45 eV along c.", "Up to 10 eV, the mean ε₂, smoothed by 0.1 eV, has a peak of 8.1 at 5.7 eV.", "Sunlight (AM1.5G) offers 1.2 mA/cm² above the band gap of 3.16 eV, of which a film 500 nm thick on a mirror, with no reflection at its front, absorbs 0.4 by direct transitions. With only the radiative loss of a perfect absorber with that gap, a film's efficiency would be 1.1%.", "Spin–orbit coupling, which is left out, narrows the least direct gap by 0.12 eV, and may move the onsets by as much."]}, "run_times": {"this_property": ["HSE06 single point with band energies (48 atoms, 9 k-points, bands at 1 k-point): 28 s on 32 vCPUs (AMD EPYC).", "r²SCAN single point with independent-particle optics (48 atoms, 16 k-points, 476 bands, k·p interpolation between the k-points): 75 s on 16 vCPUs (AMD EPYC).", "r²SCAN single point with independent-particle optics (48 atoms, 16 k-points, 1 k-point for the optics, 91 empty bands): 38 s on 16 vCPUs (AMD EPYC).", "Together these used 45 vCPU-minutes."]}}